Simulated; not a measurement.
{"material": "amorphous Si₆₉H₃₁ at 1.891 g/cm³", "nominal_atomic_percent": {"H": 31.0, "Si": 69.0}, "how_its_cells_were_made": "Learned potentials (NEPs) cooled 6 melts of about 129 atoms (starting temperature 2000 to 2600 K) at 4.4 to 79 K/ps, at the stated density. Of several coolings of each, the amorphous one of lowest energy was annealed by the learned potential PET-MAD. The amorphous ones were 6 from NEP89. VASP, in r²SCAN+rVV10 without spin, then relaxed each glass's atoms at 0 K. Springs hindered gas molecules from forming while it was hot. The density is an input. So fast a quench leaves far more dangling bonds than a real film has, and the composition may really crystallise or unmix.", "cell": "Number 3 of 6. One cell's values scatter about the glass's.", "atoms_in_the_cell": {"H": 40, "Si": 89}, "structure": {"method": "A learned potential's quench, last relaxed in r²SCAN+rVV10 by our DFT code.", "cubic_cell_side_angstrom": 13.065, "positions_angstrom": {"H": [[2.78, 2.25, 9.16], [3.79, 1.09, 10.2], [10.46, 12.8, 10.43], [7.58, 0.97, 12.84], [5.09, 1.06, 5.87], [9.98, 12.94, 0.82], [2.06, 1.24, 6.1], [0.34, 12.69, 3.61], [3.27, 2.02, 2.81], [7.73, 12.46, 5.24], [5.54, 0.58, 2.97], [0.16, 0.64, 9.99], [5.72, 3.19, 3.46], [10.23, 10.77, 11.67], [3.16, 8.87, 11.7], [11.55, 1.64, 5.98], [7.09, 3.17, 1.27], [8.66, 12.23, 3.03], [11.7, 1.98, 8.73], [8.57, 11.88, 12.97], [3.28, 11.73, 7.38], [12.09, 11.38, 0.88], [9.35, 0.96, 6.06], [10.9, 11.19, 4.82], [5.65, 0.08, 8.96], [1.8, 10.7, 10.93], [2.97, 11.82, 0.61], [8.52, 3.28, 6.43], [7.43, 1.51, 3.43], [9.19, 2.13, 13.0], [11.21, 12.87, 2.92], [11.72, 11.16, 8.28], [2.03, 10.0, 8.64], [10.69, 3.55, 1.08], [0.53, 0.26, 13.03], [12.59, 11.13, 11.53], [2.23, 11.45, 2.88], [4.32, 0.87, 1.1], [1.14, 11.37, 6.51], [1.75, 1.64, 11.72]], "Si": [[4.7, 9.18, 1.14], [10.34, 2.76, 2.31], [8.82, 4.14, 3.41], [2.33, 5.19, 9.32], [12.31, 8.88, 6.14], [9.05, 9.53, 8.01], [12.94, 6.63, 6.68], [8.64, 5.13, 12.24], [6.98, 2.75, 4.14], [4.3, 8.76, 6.97], [10.62, 9.71, 4.77], [11.44, 9.7, 8.16], [12.6, 10.26, 1.74], [6.28, 8.06, 12.83], [6.03, 11.74, 8.58], [1.61, 3.05, 8.68], [2.14, 4.81, 11.68], [7.86, 7.82, 9.23], [4.57, 5.31, 5.63], [4.51, 6.58, 3.67], [9.5, 9.54, 12.08], [2.68, 8.66, 8.6], [8.84, 9.56, 1.32], [4.45, 1.97, 0.1], [0.06, 4.76, 12.7], [5.48, 12.18, 2.71], [2.61, 8.04, 1.18], [0.62, 8.81, 0.26], [4.02, 8.52, 10.52], [12.23, 6.93, 13.04], [8.94, 5.74, 1.55], [8.09, 0.24, 6.42], [7.6, 7.59, 1.61], [6.49, 2.78, 10.17], [0.98, 7.05, 8.71], [7.93, 4.35, 7.3], [1.09, 10.25, 5.52], [1.09, 6.09, 4.74], [3.36, 6.09, 0.13], [6.4, 4.66, 11.65], [4.41, 11.47, 0.8], [7.66, 11.19, 2.64], [5.9, 3.44, 8.02], [5.84, 3.72, 0.66], [2.44, 7.61, 3.51], [9.37, 6.23, 10.25], [3.16, 9.29, 4.96], [6.31, 1.86, 6.27], [10.75, 9.09, 2.55], [12.11, 5.68, 3.62], [0.84, 11.29, 3.41], [5.54, 12.07, 11.9], [9.76, 4.42, 8.72], [11.03, 6.84, 1.94], [11.98, 2.88, 11.8], [12.72, 1.37, 0.44], [6.94, 5.95, 5.98], [8.48, 7.05, 4.59], [9.65, 3.04, 11.93], [2.37, 2.69, 12.57], [12.27, 3.4, 3.39], [2.76, 3.42, 2.8], [1.53, 2.61, 6.38], [5.58, 10.34, 10.38], [4.44, 5.39, 8.02], [5.0, 6.61, 11.62], [8.83, 2.41, 9.88], [12.55, 8.53, 9.87], [7.41, 9.13, 11.1], [12.81, 2.05, 9.73], [8.64, 9.05, 5.76], [2.55, 4.18, 4.99], [0.8, 3.28, 1.42], [7.76, 12.76, 12.09], [4.81, 10.97, 4.64], [8.31, 11.81, 8.25], [12.38, 2.86, 5.72], [4.34, 4.95, 1.93], [11.34, 4.75, 6.83], [0.53, 10.04, 11.32], [4.57, 11.13, 6.93], [10.14, 5.43, 4.93], [9.04, 0.06, 10.09], [5.99, 7.2, 7.75], [5.0, 1.13, 11.07], [5.95, 8.3, 3.03], [6.9, 9.89, 4.45], [10.89, 7.7, 11.28], [10.89, 0.61, 1.72]]}}, "density": {"method": "It's an input.", "g_per_cm3": 1.89}, "pressure": {"method": "The static pressure at that density, in r²SCAN+rVV10 by our DFT code.", "known_error": "It was within 1.5 GPa of VASP's in 19 films. It depends on the quench, and isn't a prediction of a deposited film's stress.", "gpa": 0.3}, "thermal_conductivity": {"method": "Calculated by the harmonic theory of Allen and Feldman, in r²SCAN+rVV10 without spin, by our plane-wave PAW DFT code. That relaxed the cell's atoms again at its volume, to 0.003 eV/Å, and found its force constants by perturbation theory, at 500 eV and the k-point (¼, ¼, ¼). They were interpolated to 4×4×4 wavevectors. The long-ranged forces of the Born charges are left out in this cell, where the filled and empty levels at that k-point, which may be a defect's, lie within 0.5 eV, and the levels there are smeared by 0.05 eV. A mode's diffusivity sums its couplings to the others by the heat flux, and we gave that sum's delta function a Gaussian's standard deviation of 1.1 meV, which is four spacings of the lower half of the modes. The modes have Bose–Einstein statistics, and the structure is frozen at every temperature. Anharmonicity, the long free paths of sound waves, any electrons' heat and a film's interfaces are left out.", "known_error": "It failed its check, and can read far too low. For 17 films of silicon nitride, silicon and carbon at room temperature, it gave a median 0.7 of the measured value, and 0.4 to 1.0 for eight in ten. It told them apart no better than one constant does. Hydrogenated silicon came out at a third of the measured value, and a bulk diamond-like carbon at under a tenth. Three carbon films read 0.8 to 1.5 at room temperature, and 0.4 to 0.9 at 100 K.", "cautions": ["Some of these results are doubtful; see the notes after them."], "at_300_k_w_per_m_k": 0.484, "along_x_y_and_z_at_300_k_w_per_m_k": [0.529, 0.307, 0.615], "by_temperature_w_per_m_k": {"100 K": 0.307, "150 K": 0.387, "200 K": 0.435, "250 K": 0.464, "300 K": 0.484, "400 K": 0.506, "500 K": 0.518, "600 K": 0.525}, "notes_on_the_results": {"cautions": ["In this cell, halving or doubling the Gaussian changes the value at 100 K by 14%."]}}, "run_times": ["r²SCAN+rVV10 relaxation, perturbation theory and Allen–Feldman sums in our DFT code (129 atoms): 1,847 s on 16 vCPUs (AMD EPYC)."]}